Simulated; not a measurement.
{"formula": "MoRhIr2", "space_group": "Amm2", "property": "Mössbauer parameters", "of": {"nucleus": "193Ir"}, "method": {"name": "r²SCAN", "program": "dft", "known_error": "These runs use's own PAW data, which differ from the ground state's."}, "notes": ["Spin–orbit coupling is left out, which can move the gradients at and beside Ir. In our tests it moved some heavy elements' by next to nothing, and Bi's in Bi₂Se₃ by over half."], "caution": "Some of these results are doubtful; see the notes after them.", "structure": {"cell": {"a": 4.373, "b": 5.483, "c": 9.512}, "sites": [["Mo", "2a", 0, 0, 0], ["Mo", "2b", 0.5, 0, 0.3346], ["Rh", "4d", 0, 0.2492, 0.2508], ["Ir", "2a", 0, 0, 0.5016], ["Ir", "2b", 0.5, 0, 0.8342], ["Ir", "4e", 0.5, 0.249, 0.5855]], "relaxed_in": "r²SCAN", "starting_structure": "a calculated one from the Open Quantum Materials Database"}, "values": {"sites": {"Ir1": {"isomer_shift_mm_per_s": 0.75, "quadrupole_splitting_mm_per_s": -0.97, "Vzz_1e21_V_per_m2": -6.21, "asymmetry": 0.3, "Vzz_axis": "along a"}, "Ir2": {"isomer_shift_mm_per_s": 0.72, "quadrupole_splitting_mm_per_s": 0.25, "Vzz_1e21_V_per_m2": 1.52, "asymmetry": 0.61, "Vzz_axis": "along b (towards a neighbouring Mo)"}, "Ir3": {"isomer_shift_mm_per_s": 0.69, "quadrupole_splitting_mm_per_s": -0.45, "Vzz_1e21_V_per_m2": -2.72, "asymmetry": 0.73, "Vzz_axis": "along a"}}, "mean_isomer_shift_mm_per_s": 0.72}, "ground_state": {"method": "r²SCAN", "program": "dft", "energy_above_hull_meV_per_atom": 0, "magnetic_order": "none"}, "notes_on_the_results": {"notes": ["The parameters are for atoms at rest. Velocities are for the γ ray of 73 keV. The splitting has the sign of eQVzz, for the ground level's tabulated quadrupole moment Q of +751 mb (Stone, IAEA, INDC(NDS)-0833, 2021). A site's number counts its element's sites in the structure's order.", "At Ir2, a coarser mesh of k-points changes the quadrupole splitting by 0.02 mm/s.", "By Löwdin's projections in the DFT code, Ir1's d orbitals hold 7.84 electrons, and dxy + dx²−y² − (dxz + dyz)/2 − dz² is +0.06, with z along the axis of Vzz; Ir2's d orbitals hold 7.85 electrons, and dxy + dx²−y² − (dxz + dyz)/2 − dz² is −0.01, with z along the axis of Vzz; Ir3's d orbitals hold 7.84 electrons, and dxy + dx²−y² − (dxz + dyz)/2 − dz² is +0.02, with z along the axis of Vzz. These counts move charge from anions to cations, so they compare only between sites with like neighbours, and to about 0.03 electron. A positive imbalance makes Vzz more positive, but uneven p orbitals, which aren't counted, often outweigh it.", "The isomer shift is against Ir metal, from the density at the nucleus by a straight line that is fitted to the measured shifts of 7 sites. So few sites make the known error itself unsure, and five of them are complex ions, which we calculated in salts of our own choice."]}, "run_times": {"this_property": ["r²SCAN single point with electric field gradients (8 atoms, 3,510 k-points): 92 s on 4 vCPUs (Intel Xeon).", "r²SCAN single point with electric field gradients on a coarser k-mesh as a check (8 atoms, 1,728 k-points): 3.4 min on 4 vCPUs (Intel Xeon).", "r²SCAN single point (8 atoms, 768 k-points): 57 s on 4 vCPUs (AMD EPYC).", "Together these used 24 vCPU-minutes."]}}